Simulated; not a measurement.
{"formula": "Sr4InS5", "space_group": "I4", "property": "optical response and colour of a metal", "method": {"name": "r²SCAN+rVV10", "program": "dft", "known_error": "In our tests on 21 metals, its reflectance near 633 nm missed the measured one by 4 percentage points in the median, but by 19 to 28 in copper, TiN and AuAl₂, and in an earlier test by 38 in VN."}, "notes": ["The spectrum is that of independent particles, without local fields or spin–orbit coupling. The free electrons' damping isn't calculated, but taken as 0.1 eV. The transitions between bands are smeared by 0.1 eV, and their lifetimes, which would smooth peaks and dips, are left out.", "A reflectance is a flat surface's at normal incidence, and the colour is that of its mirror reflection in daylight. They and ε are means over polarisations. The film is free-standing and has that mean ε, and the sunlight is AM1.5G. The sphere is far smaller than the wavelength, and a value for a range is a mean over photon energy. The dip is the lowest clear local minimum from 390 to 750 nm, and its place is only rough.", "The lowest plasmon is taken as the first energy at which ε₁ rises through zero with an ε₂ under 2, or under 5 if that zero is sharp. The strongest peak of energy loss can lie far higher."], "caution": "Some of these results are doubtful; see the notes after them.", "values": {"unscreened_plasma_energy_of_free_electrons_eV": 1.53, "least_unscreened_plasma_energy_over_polarisations_eV": 0.22, "polarisation_of_plasmon_and_onset": "along c", "lowest_plasmon_eV": 1.08, "interband_onset_eV": 2.1, "width_of_clear_window_above_plasmon_eV": 1.02, "reflectance_percent": {"450 nm": 22, "550 nm": 21, "633 nm": 19, "650 nm": 19}, "permittivity_at_633_nm": {"ε1": 6.6, "ε2": 0.44}, "dip_in_reflectance": {"wavelength_nm": 400, "reflectance_percent": 17}, "interband_ε2": {"0.5 eV": 0.0, "0.75 eV": 0.0, "1 eV": 0.0, "1.25 eV": 0.0, "1.5 eV": 0.0, "2 eV": 0.54, "3 eV": 2.0, "5 eV": 5.4}, "colour_CIELAB": {"L*": 53, "a*": -3, "b*": -2, "C*": 3}, "sunlight_absorbed_by_an_opaque_piece_percent": 79, "daylight_through_a_10_nm_film_percent": 79, "width_of_hyperbolic_range_eV": 0.72, "absorption_of_a_small_sphere_in_water_um2_per_um3": {"400 to 700 nm": 5.4, "700 to 1350 nm": 1.3}, "mean_interband_ε2_from_800_to_2500_nm": 0.0}, "structure": {"cell": {"a": 9.449, "c": 5.918}, "sites": [["Sr", "8c", 0.1009, 0.2991, 0], ["In", "2a", 0, 0, 0.4922], ["S", "2a", 0, 0, 0.0164], ["S", "8c", 0.0983, 0.297, 0.5002]], "relaxed_in": "r²SCAN+rVV10", "starting_structure": "a calculated one from the Alexandria database"}, "ground_state": {"method": "r²SCAN+rVV10", "program": "dft", "energy_above_hull_meV_per_atom": 76, "magnetic_order": "none"}, "notes_on_the_results": {"notes": ["The free electrons' plasma energy is 1.53 eV (0.2 across c and 2.6 along c). The plasmon is given for light polarised along c, where the crystal conducts best. With the transitions between bands, the lowest plasmon lies at 1.08 eV, where that polarisation's ε₁ rises through zero and ε₂, with the free electrons' part, is 0.54. By axis, the lowest plasmons are: none under 8 eV (a zero at 7.91 eV is too damped) across c and 1.08 eV along c.", "Up to 8 eV, the mean ε₂ of the transitions between bands has local peaks of 2.8 at 2.7 eV, 4.9 at 4.4 eV and 8.7 at 5.6 eV. For light polarised along c, the ε₂ of the transitions between bands first reaches 1 at 2.10 eV. It stays under 1 from the plasmon up to 2.10 eV, which is a clear window of 1.02 eV.", "At 633 nm, depending on the polarisation, it reflects 20% across c and 17% along c, a contrast of 3 points.", "Between 0.5 and 5 eV, a small sphere of it in water absorbs with its most prominent peak at 0.86 eV, where its cross-section for each volume is 29 μm² per μm³ and ε is −3.5 + 1.1i for the polarisation that absorbs most. The sphere's plasmon needs ε₁ near −3.5 and a small ε₂.", "From 0.3 eV, the lowest energy that is looked at, to 1.02 eV the crystal is hyperbolic: ε₁ is negative for one polarisation and positive for another, and in both larger in size than ε₂. The loss matters least at 0.63 eV, where ε is 5.6 + 0.02i across c and −11 + 2.7i along c. Its upper end is set by the negative ε₁, and just beyond it ε is −0.63 + 0.63i along c.", "Its free electrons move almost only along one direction. Such a metal often opens a gap by a Peierls distortion, which needs a larger cell or less symmetry than the relaxation allows."]}, "run_times": {"this_property": ["r²SCAN+rVV10 single point with independent-particle optics (10 atoms, 256 k-points, 128-point k-mesh for the optics, 135 bands, k·p interpolation between the k-points): 1.9 min on 4 vCPUs (AMD EPYC)."]}}